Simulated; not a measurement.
{"formula": "SnV2O6", "space_group": "C2/m", "property": "magnetic moments under pressure", "method": {"name": "r²SCAN, from cells of slightly less and more volume with the shape and atoms relaxed, at 0 K", "program": "dft", "known_error": "In our tests of r²SCAN on three strongly magnetic metals, the net moment's fall with pressure was within 12% of the measured one in two of them, but three times too small in YFe₂, and in 29 crystals whose d ln m/d ln V was 1 or more, another meta-GGA found no magnetic order in half, and typically differed by a factor of two in the rest."}, "notes": ["The values leave out spin–orbit coupling.", "The remaining notes are on the crystal's structure and ground state.", "Without a U, r²SCAN can turn an insulating oxide or halide with moments into a metal.", "r²SCAN can give a metal moments that are too large, or that the real one lacks, and can choose the wrong order."], "caution": "The crystal's structure or ground state is in some doubt; see the notes after the results.", "structure": {"cell": {"a": 9.637, "b": 3.471, "c": 6.721, "beta": 116.88}, "sites": [["Sn", "2a", 0, 0, 0], ["V", "4i", 0.1663, 0, 0.6128], ["O", "4i", 0.0211, 0, 0.7076], ["O", "4i", 0.3024, 0, 0.4269], ["O", "4i", 0.3529, 0, 0.8893]], "relaxed_in": "r²SCAN", "starting_structure": "a calculated one from the Alexandria database"}, "values": {"log_moment_slope_with_log_volume": 0.59, "hydrostatic_bulk_modulus_GPa": 180}, "ground_state": {"method": "r²SCAN", "program": "dft", "energy_above_hull_meV_per_atom": 88, "magnetic_order": "ferromagnetic", "kind_of_order_is_decided_in_this_method": false}, "notes_on_the_results": {"notes": ["With 2% less and more volume (steps of 0.02 in ln V), and the shape and atoms relaxed, in the same magnetic order, the pressure changes by +3.78 and −3.42 GPa, which is a bulk modulus of 180 GPa. Each 1% of volume changes a by 0.45%, b by 0.17% and c by 0.38%, and the angles too.", "The integral of the spin density's size, which is 0.27 μB per atom, changes by −1.15% when squeezed and by +1.22% when stretched, so d ln m/d ln V is 0.59. The net moment doesn't change.", "The remaining notes are on the crystal's structure and ground state.", "The magnetic order is undecided, since the lowest states are too close to rank with confidence."]}, "run_times": {"this_property": ["r²SCAN relaxation in a fixed cell, 7 runs (9 atoms, 864 k-points, spin-polarised): from 22 s (3 steps) to 49 s (4 steps) on 16 vCPUs (AMD EPYC), summing to 4.1 min."]}}